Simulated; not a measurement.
{"material": "amorphous SiO₂/largely crystalline HfO₂ with an oxide layer of 75% Sc and 25% La", "family": "dipole layers between amorphous silica and largely crystalline hafnia", "design": {"dopant": "La", "codopant": "Sc", "share": 75}, "added_cations_1e14_per_cm2": {"La": 1.81, "Sc": 5.44}, "method": "Learned potentials made this structure. NEP89 quenched the two films, and PET-MAD relaxed them, and then, with every mass set to 25 u, melted the middle of the stack at 5000 K, held it at 3200 K for 4.5 ps, cooled it to 1400 K in 9 ps and then to 100 K, and relaxed it. r²SCAN at 500 eV (PAW, Γ point, dipole correction) then relaxed it for up to 12 steps, towards 0.12 eV/Å. Atoms tagged 0 stayed where the potentials put them, and those tagged 2 moved as one body. The undoped stacks' and crystalline oxides' values were calculated beforehand in the DFT code, with the same PAW files. A threshold shift is the vacuum step of a blank, which is the same stack with a layer of HfO₂, less this stack's.", "check_against_measurements": "This method missed its check: for six elements, differences between mean shifts were 0.32 V off, where 0.25 was allowed and predicting no change gives 0.44. That supports a large change's direction, and not its size. The other quantities are unchecked. Measured with Sc alone, in other stacks: −0.05 V for a whole film of its oxide, with fixed charge taken out (Adachi et al., ECS Transactions 11(4), 157, 2007).", "limits": "There is no silicon channel, gate metal or fixed charge, and the layer was put at the interface by hand. The potentials have no explicit long-range electrostatics. PET-MAD's energies favour large dipoles more than r²SCAN's do, so it probably exaggerates differences between layers. The slab's free faces can set its gap. The melt's height is fixed by an assumed volume for each oxide, which the added thickness mostly repeats.", "note": "This is one small glass. Its step scatters from glass to glass by 0.6 to 1.2 V, depending on the layer, so only the mean of many is a prediction. A state's shares are as the DFT code divides it among the atoms, and another division would give other shares.", "zero_of_the_shifts": "The blank only adds HfO₂ to HfO₂, which should shift nothing, yet its vacuum step lies 0.26 ± 0.05 V from that of the stack with no layer, for an unknown cause. So the zero of these shifts is unsure by about that much, and those from the blank were mostly more negative than the measured ones.", "threshold_shift_of_all_cells_V": {"mean": -0.344, "standard_error": 0.061, "cells": 128, "mean_from_the_stack_with_no_layer": -0.079}, "r2SCAN": {"vacuum_step_hafnia_less_silica_eV": -1.677, "slab_gap_eV": 4.125, "highest_filled_state_shares": {"O": 0.95, "Si": 0.04, "Hf": 0.0, "Sc": 0.01, "La": 0.0}, "lowest_empty_state_shares": {"O": 0.42, "Si": 0.0, "Hf": 0.56, "Sc": 0.02, "La": 0.01}, "threshold_shift_V": 0.679, "largest_force_left_eV_per_angstrom": 0.104, "dopants": {"La": {"effective_coordination_number": 5.57, "oxygen_bond_angstrom": 2.455, "share_of_its_oxygens_on_Si": 0.38, "share_of_its_oxygens_on_Hf": 0.54}, "Sc": {"effective_coordination_number": 4.48, "oxygen_bond_angstrom": 2.056, "share_of_its_oxygens_on_Si": 0.48, "share_of_its_oxygens_on_Hf": 0.39}}, "Si_O_Si_bridges": 42, "oxygens_on_one_Si": 12, "O_O_bonds": 0}, "structure_from_the_learned_potentials": {"cell_angstrom": [10.5, 10.5, 29.0], "elements": "O O Si Si Si Si O Si O O O Si O O O O O O O O Si Si Si Si O O O O O O O Si O O O O O O Si O Si O O O Si Si Si Si O O Si Si Si O O O Si O O O O O O Si Si Si O O O O O O Hf O O O Hf O Hf O O Hf Hf O Hf O O O O Hf O Hf Hf O O O O O O O O O O O O O O O O Hf O O Hf Hf O Hf O O O O Hf Hf Hf O Hf Hf Hf Hf O O O O O O Hf O O O O Hf Hf O O Hf Sc O La Sc O O O O La O O O O O O Sc Sc Sc O Sc", "tags": "01000011111001110101001001000010001001101101101111101111101100010011000011211122222122212221112211222121211111121222211212121221121122211211212111111111111111111111", "positions_angstrom": [[1.488, 1.186, 6.977], [4.033, 1.556, 10.118], [5.208, 3.607, 6.321], [2.001, 6.512, 8.542], [0.108, 1.765, 7.671], [2.524, 10.424, 6.751], [10.386, 3.234, 11.354], [8.341, 0.428, 11.794], [3.591, 3.646, 11.857], [1.8, 10.47, 13.981], [5.81, 2.625, 12.046], [10.142, 4.735, 7.971], [2.964, 9.984, 8.27], [9.385, 8.167, 10.336], [4.663, 9.558, 10.201], [8.082, 0.207, 13.348], [0.076, 7.246, 5.177], [9.188, 7.87, 13.098], [6.92, 10.474, 6.189], [1.984, 2.647, 14.078], [5.449, 0.636, 6.523], [6.545, 5.991, 6.462], [4.045, 5.164, 11.384], [3.738, 6.014, 6.186], [5.057, 3.62, 7.937], [6.643, 3.797, 9.862], [7.717, 6.801, 5.706], [5.443, 2.107, 5.844], [2.614, 6.814, 5.353], [1.752, 9.341, 5.819], [2.356, 7.268, 9.926], [5.653, 4.68, 9.0], [9.348, 0.839, 7.162], [1.266, 7.563, 7.545], [5.283, 5.974, 11.972], [9.539, 5.99, 7.15], [3.376, 6.123, 7.771], [3.558, 8.274, 12.324], [9.464, 4.506, 10.966], [9.103, 8.836, 6.292], [2.231, 1.3, 13.196], [0.333, 1.69, 9.277], [10.342, 3.314, 7.191], [9.926, 0.448, 11.436], [7.089, 3.104, 11.211], [9.23, 7.217, 6.106], [4.301, 2.141, 11.604], [7.298, 6.785, 16.745], [4.342, 5.126, 9.824], [9.25, 4.498, 9.346], [0.289, 1.715, 10.896], [4.172, 0.146, 9.148], [2.412, 7.483, 11.552], [8.053, 4.269, 11.866], [10.023, 5.901, 11.493], [0.968, 7.983, 12.022], [9.946, 7.516, 11.725], [7.96, 9.428, 8.386], [1.68, 1.474, 11.666], [6.798, 7.582, 10.143], [6.523, 4.466, 5.895], [3.907, 4.44, 5.758], [3.986, 0.092, 6.003], [7.898, 8.691, 9.844], [1.427, 7.761, 5.929], [8.323, 10.082, 6.96], [8.206, 6.906, 15.424], [2.657, 5.854, 11.953], [5.176, 6.732, 5.995], [1.083, 5.178, 8.582], [6.45, 5.825, 8.113], [5.37, 0.556, 8.142], [7.305, 1.495, 19.656], [9.52, 4.665, 16.356], [7.457, 4.234, 22.001], [0.444, 8.336, 18.038], [5.489, 9.42, 17.748], [2.176, 9.761, 16.356], [7.458, 8.015, 23.38], [0.462, 6.768, 21.798], [3.957, 4.24, 22.01], [5.708, 5.351, 22.284], [3.956, 8.018, 23.385], [9.221, 5.599, 20.124], [5.708, 0.107, 22.292], [0.457, 4.239, 22.01], [9.207, 1.469, 23.772], [7.96, 1.802, 10.998], [2.206, 1.474, 23.78], [3.957, 2.77, 23.404], [5.708, 1.471, 23.77], [0.417, 7.108, 19.722], [7.315, 6.931, 19.739], [0.508, 3.169, 18.058], [2.208, 9.166, 23.816], [2.207, 3.919, 23.823], [5.847, 6.392, 16.186], [7.331, 0.162, 18.111], [9.204, 3.914, 23.822], [0.46, 9.493, 22.0], [3.95, 1.521, 21.817], [3.987, 0.23, 18.223], [2.206, 6.724, 23.763], [5.701, 0.295, 20.27], [7.456, 1.516, 21.815], [5.714, 2.615, 19.2], [0.508, 5.758, 18.214], [3.9, 5.469, 18.218], [7.69, 5.775, 17.984], [3.818, 6.035, 16.221], [3.805, 8.077, 17.868], [3.945, 6.769, 21.799], [9.138, 9.555, 18.159], [0.459, 8.016, 23.384], [5.709, 9.162, 23.812], [2.207, 0.112, 22.297], [7.457, 9.489, 21.993], [2.237, 8.082, 19.878], [5.73, 5.711, 20.223], [3.956, 9.494, 22.0], [2.204, 9.493, 18.361], [0.457, 2.769, 23.404], [4.125, 1.569, 19.714], [9.208, 6.719, 23.752], [0.411, 1.633, 19.536], [9.207, 5.35, 22.284], [2.207, 5.356, 22.288], [4.028, 6.913, 19.66], [9.034, 8.143, 19.66], [5.71, 3.916, 23.822], [5.08, 9.395, 15.841], [2.035, 0.317, 20.044], [5.706, 6.722, 23.75], [0.459, 1.521, 21.817], [7.457, 2.767, 23.4], [2.167, 5.588, 20.179], [9.271, 0.335, 20.039], [9.206, 9.16, 23.81], [2.628, 7.3, 15.277], [9.347, 4.466, 18.333], [9.209, 0.106, 22.293], [2.326, 4.575, 16.424], [7.456, 6.763, 21.796], [2.149, 4.434, 18.499], [3.323, 9.158, 14.856], [2.485, 2.777, 19.544], [6.563, 5.832, 13.798], [0.511, 3.482, 15.68], [8.88, 2.784, 19.333], [6.416, 8.056, 13.396], [3.84, 1.196, 12.838], [0.332, 0.372, 17.958], [0.17, 6.764, 15.729], [7.476, 9.802, 11.001], [4.289, 5.069, 14.523], [5.716, 8.15, 19.512], [0.762, 5.117, 14.323], [7.358, 8.2, 17.552], [9.381, 9.357, 16.007], [8.002, 8.95, 14.27], [0.44, 0.125, 15.672], [2.509, 4.54, 13.711], [10.192, 1.816, 15.439], [5.526, 8.342, 11.498]]}, "structure_after_r2SCAN": {"cell_angstrom": [10.5, 10.5, 29.0], "elements": "O O Si Si Si Si O Si O O O Si O O O O O O O O Si Si Si Si O O O O O O O Si O O O O O O Si O Si O O O Si Si Si Si O O Si Si Si O O O Si O O O O O O Si Si Si O O O O O O Hf O O O Hf O Hf O O Hf Hf O Hf O O O O Hf O Hf Hf O O O O O O O O O O O O O O O O Hf O O Hf Hf O Hf O O O O Hf Hf Hf O Hf Hf Hf Hf O O O O O O Hf O O O O Hf Hf O O Hf Sc O La Sc O O O O La O O O O O O Sc Sc Sc O Sc", "tags": "01000011111001110101001001000010001001101101101111101111101100010011000011211122222122212221112211222121211111121222211212121221121122211211212111111111111111111111", "positions_angstrom": [[1.488, 1.186, 6.977], [4.053, 1.56, 10.101], [5.208, 3.607, 6.321], [2.001, 6.512, 8.542], [0.108, 1.765, 7.671], [2.524, 10.424, 6.751], [10.352, 3.179, 11.348], [8.238, 0.374, 11.787], [3.43, 3.602, 11.796], [1.723, 10.36, 13.827], [5.714, 2.76, 12.05], [10.142, 4.735, 7.971], [2.964, 9.984, 8.27], [9.337, 8.123, 10.312], [4.621, 9.547, 10.21], [7.923, 0.117, 13.319], [0.076, 7.246, 5.177], [9.156, 7.777, 13.083], [6.92, 10.474, 6.189], [1.825, 2.529, 13.956], [5.449, 0.636, 6.523], [6.545, 5.991, 6.462], [3.909, 5.108, 11.33], [3.738, 6.014, 6.186], [5.057, 3.62, 7.937], [6.66, 3.801, 9.84], [7.717, 6.801, 5.706], [5.443, 2.107, 5.844], [2.614, 6.814, 5.353], [1.752, 9.341, 5.819], [2.374, 7.277, 9.917], [5.653, 4.68, 9.0], [9.348, 0.839, 7.162], [1.266, 7.563, 7.545], [5.142, 5.957, 11.878], [9.539, 5.99, 7.15], [3.376, 6.123, 7.771], [3.466, 8.242, 12.366], [9.448, 4.461, 10.947], [9.103, 8.836, 6.292], [2.171, 1.205, 13.092], [0.275, 1.654, 9.268], [10.342, 3.314, 7.191], [9.826, 0.443, 11.454], [7.034, 3.093, 11.198], [9.23, 7.217, 6.106], [4.241, 2.154, 11.586], [7.052, 6.583, 16.542], [4.287, 5.035, 9.791], [9.242, 4.463, 9.33], [0.231, 1.66, 10.876], [4.172, 0.146, 9.148], [2.344, 7.455, 11.542], [8.038, 4.221, 11.855], [10.016, 5.864, 11.43], [0.905, 7.973, 11.977], [9.892, 7.467, 11.69], [7.96, 9.428, 8.386], [1.653, 1.359, 11.551], [6.756, 7.536, 10.064], [6.523, 4.466, 5.895], [3.907, 4.44, 5.758], [3.986, 0.092, 6.003], [7.862, 8.652, 9.81], [1.427, 7.761, 5.929], [8.323, 10.082, 6.96], [7.978, 6.725, 15.25], [2.537, 5.821, 11.905], [5.176, 6.732, 5.995], [1.083, 5.178, 8.582], [6.45, 5.825, 8.113], [5.37, 0.556, 8.142], [6.989, 1.256, 19.355], [9.145, 4.385, 16.04], [7.134, 3.943, 21.692], [0.112, 8.085, 17.816], [5.209, 9.208, 17.544], [1.821, 9.321, 16.078], [7.135, 7.724, 23.071], [0.139, 6.477, 21.489], [3.634, 3.949, 21.701], [5.385, 5.06, 21.975], [3.632, 7.727, 23.076], [8.928, 5.302, 19.824], [5.385, -0.184, 21.983], [0.134, 3.948, 21.701], [8.884, 1.178, 23.463], [7.8, 1.734, 11.002], [1.883, 1.183, 23.471], [3.634, 2.479, 23.095], [5.384, 1.18, 23.461], [0.096, 6.806, 19.435], [7.011, 6.675, 19.461], [0.207, 2.916, 17.715], [1.884, 8.875, 23.508], [1.884, 3.628, 23.514], [5.6, 6.238, 15.982], [7.025, -0.069, 17.825], [8.881, 3.623, 23.513], [0.137, 9.202, 21.691], [3.627, 1.23, 21.508], [3.647, -0.029, 17.917], [1.883, 6.433, 23.454], [5.378, 0.01, 19.938], [7.133, 1.225, 21.506], [5.393, 2.355, 18.914], [0.192, 5.5, 17.877], [3.607, 5.175, 17.952], [7.396, 5.514, 17.727], [3.594, 5.858, 16.005], [3.524, 7.78, 17.581], [3.622, 6.478, 21.49], [8.856, 9.306, 17.949], [0.136, 7.725, 23.076], [5.386, 8.871, 23.503], [1.884, -0.179, 21.988], [7.134, 9.198, 21.684], [1.936, 7.782, 19.589], [5.424, 5.434, 19.921], [3.633, 9.202, 21.691], [1.907, 9.192, 18.08], [0.134, 2.478, 23.095], [3.801, 1.305, 19.412], [8.886, 6.428, 23.443], [0.133, 1.384, 19.219], [8.884, 5.059, 21.975], [1.884, 5.065, 21.98], [3.73, 6.629, 19.373], [8.734, 7.867, 19.446], [5.387, 3.625, 23.514], [4.832, 9.161, 15.635], [1.738, 0.045, 19.764], [5.382, 6.431, 23.441], [0.136, 1.23, 21.508], [7.134, 2.476, 23.091], [1.816, 5.275, 19.867], [8.972, 0.064, 19.736], [8.883, 8.868, 23.501], [2.408, 7.003, 14.92], [9.043, 4.192, 18.005], [8.886, -0.185, 21.984], [2.026, 4.429, 16.077], [7.133, 6.472, 21.487], [1.834, 4.182, 18.156], [3.119, 8.907, 14.565], [2.162, 2.499, 19.186], [6.391, 5.604, 13.684], [0.18, 3.267, 15.36], [8.588, 2.5, 19.013], [6.312, 7.881, 13.264], [3.797, 1.186, 12.804], [0.074, 0.128, 17.665], [-0.071, 6.577, 15.426], [7.424, 9.73, 10.976], [4.147, 4.861, 14.358], [5.392, 7.883, 19.263], [0.424, 4.915, 14.031], [7.098, 7.961, 17.392], [9.108, 9.16, 15.823], [7.805, 8.821, 14.162], [0.187, -0.117, 15.422], [2.281, 4.446, 13.631], [9.964, 1.567, 15.084], [5.465, 8.23, 11.422]]}, "run_times": ["melt and quench of 2 cells with the learned potential PET-MAD, 64 runs (164 atoms): 1,986 to 5,424 s each on 4 vCPUs (AMD EPYC, Intel Xeon).", "r²SCAN relaxation, 128 runs (164 atoms): 110 to 802 s each on 16 vCPUs (AMD EPYC, Intel Xeon).", "HSE06 single point, 4 runs (164 atoms): 373 to 626 s each on 16 vCPUs (AMD EPYC, Intel Xeon)."]}